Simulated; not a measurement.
{"formula": "Rb2SF6", "space_group": "Fm-3m", "property": "relaxed structure and formation energy", "method": {"name": "r²SCAN", "program": "dft", "known_error": "On oxides and halides in our tests, it missed measured formation enthalpies by 0.07 eV per atom and volumes by 1% on average. Its competing phases and elements may have used any of our builds. Put on one zero, their energies agreed within 0.13 meV per atom in nine of ten, but about one magnetic run in fifty ended in another state."}, "notes": ["A learned potential took the relaxation's first steps, and DFT finished it. No distortion of lower symmetry was looked for, except any that an order of spins or orbitals brings, so the crystal may be unstable against one.", "The hull is built from a list of measured and predicted phases of these elements, in the same method. Most of those were relaxed by a learned potential and then loosely by DFT, which in a few left the potential's cell as it was.", "The formation energy is relative to bcc Rb, orthorhombic S₈ and F₂ molecules.", "Our list of phases has no other structure of this formula, so none was compared.", "The gap of a halide in r²SCAN is typically 25 to 35% too narrow, by our tests."], "values": {"formation_energy_eV_per_atom": -2.23, "energy_above_hull_meV_per_atom": 69, "cohesive_energy_eV_per_atom": 3.31, "band_gap_eV": 4.11, "gap_is_direct": false, "least_direct_gap_eV": 4.21, "density_g_per_cm3": 3.41, "volume_Å3_per_atom": 17.17, "magnetic_order": "none", "dimensions_of_bonding": 3, "is_polar": false, "nearest_neighbours_Å": {"S–F": 1.86, "Rb–F": 3.02}, "neighbours": {"Rb": "12 F at 3.02 Å [RbF₁₂ cuboctahedron]", "S": "6 F at 1.86 Å", "F": "1 S at 1.86 Å and 4 Rb at 3.02 Å"}, "lowest_mixture_of_other_formulas": [{"formula": "RbSF5", "space_group": "Pnma", "share_of_atoms": 0.778, "formation_energy_eV_per_atom": -2.135, "structure_is_from": "the Materials Project"}, {"formula": "RbF", "space_group": "Fm-3m", "share_of_atoms": 0.222, "formation_energy_eV_per_atom": -2.87, "structure_is_from": "the Materials Project"}], "energy_above_that_mixture_meV_per_atom": 69}, "structure": {"cell": {"a": 8.519}, "sites": [["Rb", "8c", 0.25, 0.25, 0.25], ["S", "4a", 0, 0, 0], ["F", "24e", 0.2185, 0, 0]], "relaxed_in": "r²SCAN", "before_relaxation": {"source": "a calculated one, made by putting other elements into a structure from the Materials Project or the Crystallography Open Database and relaxing it with the learned potential PET-OMat", "space_group": "Fm-3m", "cell": {"a": 8.78}, "sites": [["Rb", "8c", 0.25, 0.25, 0.25], ["S", "4a", 0, 0, 0], ["F", "24e", 0.2139, 0, 0]]}}, "notes_on_the_results": {"notes": ["The relaxed crystal is itself among the listed phases, one from Alexandria.", "No moments survive from a start with parallel spins.", "The band gap is indirect, from W to L. The least direct gap lies at L."]}, "run_times": {"relaxation_and_ground_state": ["The learned potential PET-MAD, first guess at the structure, which DFT may not use (9 atoms): 13 s on 4 vCPUs (AMD EPYC).", "r²SCAN single point, 2 runs (9 atoms): 6 s (6×6×6 k-mesh) and 9 s (4×4×4 k-mesh, spin-polarised) on 4 vCPUs (Intel Xeon).", "r²SCAN relaxation (9 atoms, 4×4×4 k-mesh, 5 steps): 9 s on 4 vCPUs (Intel Xeon).", "r²SCAN single point with band energies, 3 runs (9 atoms, 4×4×4 k-mesh): from 7 s (bands at 33 k-points) to 8 s (bands at 21 k-points) on 4 vCPUs (Intel Xeon), summing to 22 s.", "Together these used 3.9 vCPU-minutes."]}}